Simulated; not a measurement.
{"material": "amorphous Al₀.₅Ca₀.₅O₀.₉₁N₀.₂₃ on Si₃Ge", "family": "amorphous insulators on silicon, germanium and other cubic channels", "design": {"channel": "Si3Ge", "host": "Ca", "guest": "Al", "share": 0.5, "nitrogen": 0.2}, "what": "one periodic stack of amorphous Al₀.₅Ca₀.₅O₀.₉₁N₀.₂₃ and Si₃Ge(001), with two interfaces", "formula": "Al32Ca32Ge24N18O69Si64", "method": "A stack is periodic, with two abrupt interfaces on Si₃Ge(001), and has no native oxide, interlayer, hydrogen or fixed charge. The insulator has just enough extra anions to take the electrons of the faces' cut bonds. The channel is an unstrained, ordered cell of eight atoms, and not a random alloy. The insulator was melted and quenched between the faces by the learned potential PET-MAD, with every mass set to 25 u, under restraints that keep the channel whole, its back bonds free of anions, the anions apart and the film unpolarised. Then r²SCAN relaxed it for up to about eight steps at one k-point, with the channel's inner planes held, and lined up the two sides by the potentials at their atoms. The insulator's edges are medians over 6 cells of the glass alone, which PET-MAD quenched and r²SCAN relaxed. They are from PBE0 with 1/ε∞ of exact exchange, in one snapshot of PET-MAD's zero-point and 300 K vibrations. The channel's edges are HSE06's at r²SCAN's lattice, with the valence edge raised as spin–orbit coupling raises r²SCAN's. The code is our DFT code, but for the channel's lattice and spin–orbit shift and the glass's ε∞, which are VASP's.", "check_against_measurements": {"summary": "This method failed its check, against internal photoemission from one group on 12 channels and photoemission from seven groups on silicon. Between channels, a change in the insulator's conduction edge over the channel's valence edge was 0.68 eV off (root mean square), where 0.5 was allowed and predicting no change gives 0.70. A change of insulator was 0.69 eV off for electrons, against 0.64, and 0.87 for holes, against 0.92. Without silica, both were about twice as far off as predicting no change. Against internal photoemission, the conduction edges of insulators other than silica lay 0.5 eV too low on silicon, on average, and 0.5 eV too high on germanium. Barriers for holes were 0.7 eV too high on average, and Al₂O₃'s and HfO₂'s on silicon 0.9 to 2.3 eV too high. Nine of the alloy channels weren't compared, SiGe among them. The channel's gap, which the barrier for electrons subtracts, is unchecked, as are the density, the permittivity and the bonds.", "properties": {}}, "caveats": ["The potential feels no long-range field, and it sets where the ions near the interface end up, and so the interface's dipole. Melting eight pairs again in r²SCAN moved their mean barriers by up to 0.7 eV, and the standard errors leave that out.", "A stack has a gap if r²SCAN gives it over 0.3 eV at its one k-point. The others are averaged in, and the mean is unsound if they are the majority.", "By our own rule, a cell is partly crystallised if its cations' strongest Bragg peak is over half a perfect crystal's. Glassy ones have 0.15 to 0.4 of it, and some lie between.", "The hybrid's gaps of these glasses can miss those of real films by about 2 eV either way. Silica's is 9.9 eV against a measured 8.9 (Afanas'ev and Stesmans, 2000)."], "against_photoemission": "This very pair wasn't compared. In the check's Al₂O₃ on Si, the insulator's conduction edge over the channel's valence edge is 1.37 eV below the median of 4 series of measurements (whose values span 0.6 eV), and the barrier for holes is 1.87 eV above the median of 6 series of measurements (whose values span 1.0 eV). In the check's Al₂Hf₂O₇ on Si, the insulator's conduction edge over the channel's valence edge is 0.76 eV below one group's measured value, and the barrier for holes is 1.77 eV above one group's measured value. In the check's AlLaO₃ on Si, the insulator's conduction edge over the channel's valence edge is within 0.1 eV of one group's measured value, and the barrier for holes is 0.36 eV above what follows from that group's gap of the insulator. Nitrogen moves the valence edge, and this design may miss by another amount.", "this_stack": {"electron_barrier_ev": 1.582, "hole_barrier_ev": 1.82, "r2scan_gap_at_one_k_point_ev": 0.586}, "mean_of_all_stacks": {"electron_barrier_ev": 1.455, "hole_barrier_ev": 1.947, "percent_with_a_gap": 70.0}, "partly_crystallised": false, "strongest_bragg_peak_of_the_cations": 0.169, "mean_atom_of_the_channel_faces": {"bonds_to_insulator_anions": 1.938, "bonds_to_insulator_cations": 0.0, "bonds_along_the_face": 0.0, "share_with_under_four_bonds": 0.125}, "largest_force_left_ev_angstrom": 0.078, "quench_ps": 13.8, "structure_from_learned_potential": {"lattice_angstrom": [[10.99, 0.0, 0.0], [0.0, 10.99, 0.0], [0.0, 0.0, 34.477]], "sites_fractional": [["Si", 0.9478, 0.9508, 0.3972], ["Si", 0.2682, 0.2841, 0.4065], ["Si", 0.0079, 0.5447, 0.406], ["Si", 0.2237, 0.7397, 0.3957], ["Si", 0.5267, 0.0268, 0.4014], ["Si", 0.7263, 0.2437, 0.4024], ["Si", 0.5482, 0.5472, 0.4001], ["Si", 0.7438, 0.7517, 0.3897], ["Ge", 0.116, 0.3839, 0.3672], ["Si", 0.3731, 0.1355, 0.3658], ["Ge", 0.1088, 0.8721, 0.3562], ["Si", 0.3812, 0.6316, 0.3627], ["Ge", 0.6266, 0.3845, 0.3599], ["Si", 0.8714, 0.1281, 0.3641], ["Ge", 0.6162, 0.885, 0.3563], ["Si", 0.8809, 0.6291, 0.3561], ["Si", 0.0011, 0.2496, 0.3228], ["Ge", 0.2514, 0.0061, 0.3214], ["Si", 0.9974, 0.7472, 0.3151], ["Ge", 0.2524, 0.5003, 0.322], ["Si", 0.4981, 0.2526, 0.3209], ["Ge", 0.7533, 0.0082, 0.3186], ["Si", 0.4958, 0.7512, 0.3187], ["Ge", 0.7551, 0.5006, 0.3178], ["Si", 0.1236, 0.1264, 0.2789], ["Si", 0.3764, 0.3736, 0.2789], ["Si", 0.1236, 0.6264, 0.2789], ["Si", 0.3764, 0.8736, 0.2789], ["Si", 0.6236, 0.1264, 0.2789], ["Si", 0.8764, 0.3736, 0.2789], ["Si", 0.6236, 0.6264, 0.2789], ["Si", 0.8764, 0.8736, 0.2789], ["Si", 0.9986, 0.0014, 0.24], ["Si", 0.2514, 0.2486, 0.24], ["Si", 0.9986, 0.5014, 0.24], ["Si", 0.2514, 0.7486, 0.24], ["Si", 0.4986, 0.0014, 0.24], ["Si", 0.7514, 0.2486, 0.24], ["Si", 0.4986, 0.5014, 0.24], ["Si", 0.7514, 0.7486, 0.24], ["Ge", 0.1236, 0.3736, 0.2001], ["Si", 0.3764, 0.1264, 0.2001], ["Ge", 0.1236, 0.8736, 0.2001], ["Si", 0.3764, 0.6264, 0.2001], ["Ge", 0.6236, 0.3736, 0.2001], ["Si", 0.8764, 0.1264, 0.2001], ["Ge", 0.6236, 0.8736, 0.2001], ["Si", 0.8764, 0.6264, 0.2001], ["Si", 0.9986, 0.2486, 0.1594], ["Ge", 0.2514, 0.0014, 0.1594], ["Si", 0.9986, 0.7486, 0.1594], ["Ge", 0.2514, 0.5014, 0.1594], ["Si", 0.4986, 0.2486, 0.1594], ["Ge", 0.7514, 0.0014, 0.1594], ["Si", 0.4986, 0.7486, 0.1594], ["Ge", 0.7514, 0.5014, 0.1594], ["Si", 0.1236, 0.1264, 0.1195], ["Si", 0.3764, 0.3736, 0.1195], ["Si", 0.1236, 0.6264, 0.1195], ["Si", 0.3764, 0.8736, 0.1195], ["Si", 0.6236, 0.1264, 0.1195], ["Si", 0.8764, 0.3736, 0.1195], ["Si", 0.6236, 0.6264, 0.1195], ["Si", 0.8764, 0.8736, 0.1195], ["Si", 0.0068, 0.9999, 0.0786], ["Si", 0.2476, 0.2497, 0.08], ["Si", 0.9988, 0.5053, 0.08], ["Si", 0.2509, 0.7473, 0.0797], ["Si", 0.5086, 0.9948, 0.0817], ["Si", 0.7544, 0.2435, 0.0787], ["Si", 0.5016, 0.5017, 0.0814], ["Si", 0.756, 0.7463, 0.0798], ["Ge", 0.1182, 0.3795, 0.0395], ["Si", 0.3842, 0.1218, 0.0455], ["Ge", 0.1161, 0.8558, 0.0367], ["Si", 0.3836, 0.625, 0.0409], ["Ge", 0.6156, 0.3686, 0.0404], ["Si", 0.8885, 0.1295, 0.037], ["Ge", 0.6303, 0.8671, 0.0396], ["Si", 0.8931, 0.6418, 0.0379], ["Si", 0.9882, 0.2786, 0.9939], ["Ge", 0.2874, 0.9728, 0.0047], ["Si", 0.9668, 0.7486, 0.9776], ["Ge", 0.2763, 0.4791, 0.0003], ["Si", 0.4706, 0.2563, 0.0009], ["Ge", 0.775, 0.9804, 0.9984], ["Si", 0.4917, 0.7588, 0.9989], ["Ge", 0.7791, 0.4781, 0.0095], ["N", 0.3442, 0.3286, 0.9821], ["O", 0.1555, 0.5767, 0.615], ["Al", 0.7084, 0.8841, 0.6188], ["Al", 0.4914, 0.1823, 0.5482], ["Al", 0.7039, 0.2585, 0.4943], ["O", 0.5108, 0.3826, 0.6232], ["O", 0.325, 0.7609, 0.5154], ["Al", 0.7263, 0.056, 0.5548], ["O", 0.3808, 0.8798, 0.8028], ["Al", 0.6392, 0.3072, 0.606], ["Ca", 0.5234, 0.7207, 0.9004], ["O", 0.0643, 0.0611, 0.6399], ["Ca", 0.2413, 0.1115, 0.6127], ["O", 0.7596, 0.3859, 0.5192], ["Al", 0.6903, 0.4827, 0.8756], ["O", 0.9317, 0.7438, 0.8382], ["O", 0.9417, 0.5431, 0.5557], ["O", 0.4652, 0.9044, 0.8831], ["O", 0.8626, 0.2938, 0.7731], ["Al", 0.245, 0.1528, 0.7651], ["O", 0.8632, 0.7768, 0.7391], ["Al", 0.9668, 0.1711, 0.7643], ["Al", 0.5665, 0.0737, 0.4857], ["Ca", 0.8862, 0.1556, 0.6224], ["O", 0.2707, 0.056, 0.9586], ["O", 0.4077, 0.876, 0.9835], ["Al", 0.0705, 0.6862, 0.8203], ["O", 0.256, 0.2662, 0.9046], ["Ca", 0.4946, 0.7669, 0.4641], ["N", 0.0635, 0.7624, 0.547], ["N", 0.8394, 0.2908, 0.6882], ["N", 0.2399, 0.0095, 0.7383], ["N", 0.4592, 0.5581, 0.6922], ["Ca", 0.3994, 0.4319, 0.9184], ["O", 0.2323, 0.4118, 0.8406], ["O", 0.8356, 0.7839, 0.6148], ["O", 0.963, 0.5162, 0.6653], ["Ca", 0.0763, 0.6008, 0.4891], ["O", 0.7633, 0.008, 0.6447], ["N", 0.874, 0.3791, 0.9759], ["O", 0.5213, 0.4754, 0.4408], ["Al", 0.7759, 0.7376, 0.8388], ["O", 0.8406, 0.8528, 0.4112], ["Al", 0.3388, 0.6133, 0.5345], ["Ca", 0.4879, 0.7147, 0.7925], ["O", 0.0363, 0.5503, 0.7956], ["N", 0.7284, 0.0901, 0.5009], ["Al", 0.2458, 0.2138, 0.9557], ["O", 0.8317, 0.4447, 0.894], ["O", 0.5081, 0.9776, 0.4468], ["Al", 0.7822, 0.3419, 0.7333], ["O", 0.6213, 0.6804, 0.742], ["O", 0.194, 0.6737, 0.8524], ["Ca", 0.9336, 0.9115, 0.7891], ["N", 0.2293, 0.1396, 0.8215], ["O", 0.6896, 0.6398, 0.8671], ["Ca", 0.5543, 0.9886, 0.8317], ["Ca", 0.3961, 0.35, 0.6857], ["Al", 0.2007, 0.8608, 0.5373], ["O", 0.7267, 0.0408, 0.9542], ["O", 0.5945, 0.3885, 0.9044], ["N", 0.6234, 0.17, 0.579], ["O", 0.0214, 0.2473, 0.8685], ["O", 0.2771, 0.5525, 0.9549], ["Al", 0.1634, 0.9293, 0.4557], ["Ca", 0.4912, 0.3812, 0.7862], ["O", 0.554, 0.6952, 0.9627], ["O", 0.4674, 0.0331, 0.5247], ["Al", 0.0841, 0.6092, 0.5704], ["O", 0.1231, 0.7992, 0.7848], ["N", 0.6955, 0.8359, 0.8073], ["Al", 0.1054, 0.5984, 0.6626], ["O", 0.0625, 0.459, 0.9157], ["Ca", 0.0798, 0.9674, 0.698], ["Ca", 0.8519, 0.709, 0.6737], ["Al", 0.9172, 0.4856, 0.9343], ["N", 0.9414, 0.5249, 0.4478], ["Al", 0.8105, 0.453, 0.5635], ["Al", 0.4462, 0.3803, 0.4744], ["Ca", 0.0827, 0.3297, 0.6861], ["Ca", 0.7222, 0.2388, 0.9361], ["O", 0.091, 0.7933, 0.956], ["N", 0.5286, 0.2474, 0.4957], ["Al", 0.6101, 0.5491, 0.7129], ["O", 0.2594, 0.9228, 0.5814], ["O", 0.3577, 0.5518, 0.7887], ["Ca", 0.0232, 0.8852, 0.6063], ["Ca", 0.0542, 0.9918, 0.9392], ["Al", 0.0931, 0.3075, 0.9082], ["Ca", 0.8137, 0.7327, 0.5527], ["Ca", 0.4623, 0.865, 0.5715], ["Ca", 0.562, 0.5918, 0.6283], ["O", 0.927, 0.0473, 0.735], ["Al", 0.7126, 0.8086, 0.7542], ["O", 0.4429, 0.5012, 0.5126], ["O", 0.1324, 0.6366, 0.4156], ["N", 0.1833, 0.5315, 0.7074], ["O", 0.3482, 0.2793, 0.7522], ["O", 0.6753, 0.3843, 0.8345], ["Ca", 0.945, 0.0308, 0.5043], ["O", 0.6738, 0.9069, 0.5683], ["N", 0.6444, 0.662, 0.4154], ["Ca", 0.9116, 0.3814, 0.8318], ["N", 0.1668, 0.9881, 0.5025], ["O", 0.8856, 0.8738, 0.9767], ["O", 0.4457, 0.2804, 0.8431], ["O", 0.2026, 0.5361, 0.5405], ["N", 0.7952, 0.3648, 0.6085], ["Ca", 0.7443, 0.5194, 0.4632], ["Ca", 0.1874, 0.4203, 0.7723], ["O", 0.6327, 0.6805, 0.5038], ["O", 0.3372, 0.7552, 0.7355], ["Al", 0.3272, 0.6048, 0.7191], ["O", 0.095, 0.9929, 0.8778], ["Ca", 0.307, 0.4072, 0.5965], ["Ca", 0.2736, 0.9177, 0.8559], ["N", 0.075, 0.2248, 0.9561], ["Ca", 0.4966, 0.8268, 0.6965], ["O", 0.7187, 0.5445, 0.6741], ["N", 0.3063, 0.3158, 0.4512], ["Ca", 0.2913, 0.1541, 0.5022], ["O", 0.263, 0.828, 0.433], ["O", 0.4181, 0.5779, 0.8711], ["O", 0.245, 0.2945, 0.6464], ["O", 0.6393, 0.9243, 0.7281], ["Ca", 0.7542, 0.0691, 0.7033], ["O", 0.1039, 0.2417, 0.7496], ["Ca", 0.0395, 0.6671, 0.7391], ["Al", 0.0786, 0.1138, 0.8448], ["O", 0.5743, 0.8094, 0.6356], ["Al", 0.2689, 0.8728, 0.7652], ["O", 0.342, 0.2268, 0.5618], ["O", 0.0222, 0.9769, 0.4379], ["O", 0.9682, 0.0974, 0.8092], ["O", 0.5394, 0.1999, 0.9642], ["Ca", 0.1464, 0.6429, 0.9173], ["Al", 0.2889, 0.2643, 0.8497], ["Al", 0.5868, 0.2809, 0.8642], ["O", 0.6286, 0.1391, 0.8799], ["O", 0.7498, 0.3015, 0.4452], ["O", 0.0583, 0.7519, 0.674], ["O", 0.4513, 0.638, 0.5709], ["Al", 0.5692, 0.5838, 0.5379], ["O", 0.6257, 0.1346, 0.41], ["O", 0.922, 0.6384, 0.9487], ["Ca", 0.5268, 0.0205, 0.9326], ["Al", 0.3008, 0.556, 0.8384], ["Al", 0.8274, 0.4287, 0.657], ["O", 0.6428, 0.4141, 0.7402], ["O", 0.8867, 0.0474, 0.5656], ["O", 0.6887, 0.5626, 0.5704]]}, "structure_after_r2scan": {"lattice_angstrom": [[10.99, 0.0, 0.0], [0.0, 10.99, 0.0], [0.0, 0.0, 34.477]], "sites_fractional": [["Si", 0.9441, 0.9454, 0.3968], ["Si", 0.2625, 0.2755, 0.4038], ["Si", 0.0009, 0.5395, 0.4053], ["Si", 0.2179, 0.7335, 0.3957], ["Si", 0.5204, 0.0189, 0.3993], ["Si", 0.7212, 0.2334, 0.4023], ["Si", 0.543, 0.5399, 0.4012], ["Si", 0.7392, 0.7452, 0.3907], ["Ge", 0.1091, 0.3806, 0.3668], ["Si", 0.3705, 0.1299, 0.3638], ["Ge", 0.1051, 0.8671, 0.356], ["Si", 0.3783, 0.6284, 0.3634], ["Ge", 0.6244, 0.3803, 0.3606], ["Si", 0.8691, 0.1233, 0.3644], ["Ge", 0.6137, 0.8779, 0.3562], ["Si", 0.8768, 0.6262, 0.3564], ["Si", 0.9979, 0.2463, 0.3221], ["Ge", 0.2476, 0.0017, 0.3207], ["Si", 0.9932, 0.7432, 0.3148], ["Ge", 0.2498, 0.498, 0.3221], ["Si", 0.4973, 0.2506, 0.3203], ["Ge", 0.7504, 0.0044, 0.3186], ["Si", 0.4925, 0.7471, 0.3184], ["Ge", 0.7525, 0.4978, 0.3178], ["Si", 0.1236, 0.1264, 0.2789], ["Si", 0.3764, 0.3736, 0.2789], ["Si", 0.1236, 0.6264, 0.2789], ["Si", 0.3764, 0.8736, 0.2789], ["Si", 0.6236, 0.1264, 0.2789], ["Si", 0.8764, 0.3736, 0.2789], ["Si", 0.6236, 0.6264, 0.2789], ["Si", 0.8764, 0.8736, 0.2789], ["Si", 0.9986, 0.0014, 0.24], ["Si", 0.2514, 0.2486, 0.24], ["Si", 0.9986, 0.5014, 0.24], ["Si", 0.2514, 0.7486, 0.24], ["Si", 0.4986, 0.0014, 0.24], ["Si", 0.7514, 0.2486, 0.24], ["Si", 0.4986, 0.5014, 0.24], ["Si", 0.7514, 0.7486, 0.24], ["Ge", 0.1236, 0.3736, 0.2001], ["Si", 0.3764, 0.1264, 0.2001], ["Ge", 0.1236, 0.8736, 0.2001], ["Si", 0.3764, 0.6264, 0.2001], ["Ge", 0.6236, 0.3736, 0.2001], ["Si", 0.8764, 0.1264, 0.2001], ["Ge", 0.6236, 0.8736, 0.2001], ["Si", 0.8764, 0.6264, 0.2001], ["Si", 0.9986, 0.2486, 0.1594], ["Ge", 0.2514, 0.0014, 0.1594], ["Si", 0.9986, 0.7486, 0.1594], ["Ge", 0.2514, 0.5014, 0.1594], ["Si", 0.4986, 0.2486, 0.1594], ["Ge", 0.7514, 0.0014, 0.1594], ["Si", 0.4986, 0.7486, 0.1594], ["Ge", 0.7514, 0.5014, 0.1594], ["Si", 0.1236, 0.1264, 0.1195], ["Si", 0.3764, 0.3736, 0.1195], ["Si", 0.1236, 0.6264, 0.1195], ["Si", 0.3764, 0.8736, 0.1195], ["Si", 0.6236, 0.1264, 0.1195], ["Si", 0.8764, 0.3736, 0.1195], ["Si", 0.6236, 0.6264, 0.1195], ["Si", 0.8764, 0.8736, 0.1195], ["Si", 0.008, 0.998, 0.0798], ["Si", 0.2465, 0.2512, 0.08], ["Si", 0.0025, 0.5019, 0.0798], ["Si", 0.2514, 0.7458, 0.0794], ["Si", 0.506, 0.9966, 0.0817], ["Si", 0.7526, 0.2439, 0.078], ["Si", 0.5006, 0.5005, 0.0805], ["Si", 0.7551, 0.7471, 0.0799], ["Ge", 0.1184, 0.3761, 0.0372], ["Si", 0.3767, 0.1201, 0.0455], ["Ge", 0.1091, 0.8507, 0.0379], ["Si", 0.3803, 0.6205, 0.0391], ["Ge", 0.6035, 0.3618, 0.038], ["Si", 0.8879, 0.1239, 0.0382], ["Ge", 0.6254, 0.8677, 0.04], ["Si", 0.8923, 0.6373, 0.0389], ["Si", 0.9819, 0.2695, 0.9945], ["Ge", 0.276, 0.969, 0.0065], ["Si", 0.9495, 0.7315, 0.9779], ["Ge", 0.2765, 0.4742, 0.9959], ["Si", 0.4597, 0.2438, 0.9982], ["Ge", 0.7744, 0.976, 0.9997], ["Si", 0.4869, 0.7609, 0.9992], ["Ge", 0.7811, 0.4639, 0.0146], ["N", 0.337, 0.3189, 0.9775], ["O", 0.1309, 0.5485, 0.616], ["Al", 0.6825, 0.8546, 0.619], ["Al", 0.4711, 0.1592, 0.5474], ["Al", 0.6897, 0.2379, 0.4943], ["O", 0.4828, 0.356, 0.6231], ["O", 0.2957, 0.734, 0.5148], ["Al", 0.7037, 0.0307, 0.5549], ["O", 0.3537, 0.8487, 0.8046], ["Al", 0.6121, 0.2801, 0.6069], ["Ca", 0.4988, 0.7023, 0.9001], ["O", 0.0381, 0.035, 0.6403], ["Ca", 0.2142, 0.0849, 0.612], ["O", 0.7456, 0.3624, 0.5202], ["Al", 0.6688, 0.4614, 0.8768], ["O", 0.9131, 0.7151, 0.8401], ["O", 0.9153, 0.5203, 0.5599], ["O", 0.4571, 0.8911, 0.8838], ["O", 0.8348, 0.2574, 0.774], ["Al", 0.219, 0.1217, 0.7654], ["O", 0.8401, 0.7424, 0.7398], ["Al", 0.9413, 0.1367, 0.7649], ["Al", 0.5498, 0.0564, 0.4847], ["Ca", 0.8574, 0.1292, 0.6238], ["O", 0.2468, 0.0436, 0.9602], ["O", 0.3974, 0.8752, 0.9855], ["Al", 0.0474, 0.6531, 0.8209], ["O", 0.2376, 0.2446, 0.9024], ["Ca", 0.4843, 0.7527, 0.4644], ["N", 0.0398, 0.7397, 0.5478], ["N", 0.8124, 0.2583, 0.6892], ["N", 0.2081, 0.9778, 0.7403], ["N", 0.4344, 0.5314, 0.695], ["Ca", 0.3697, 0.4156, 0.9099], ["O", 0.2421, 0.3852, 0.839], ["O", 0.8092, 0.7544, 0.6151], ["O", 0.9395, 0.4827, 0.6675], ["Ca", 0.072, 0.5966, 0.488], ["O", 0.7406, 0.9768, 0.6451], ["N", 0.8661, 0.3702, 0.9783], ["O", 0.5122, 0.4653, 0.4415], ["Al", 0.7574, 0.7138, 0.8408], ["O", 0.8369, 0.8478, 0.4114], ["Al", 0.3158, 0.5885, 0.5348], ["Ca", 0.4724, 0.6897, 0.7976], ["O", 0.0105, 0.514, 0.7979], ["N", 0.7106, 0.0688, 0.5012], ["Al", 0.2311, 0.201, 0.9546], ["O", 0.8058, 0.4161, 0.8979], ["O", 0.4978, 0.9651, 0.444], ["Al", 0.7562, 0.3092, 0.7344], ["O", 0.5992, 0.6453, 0.7458], ["O", 0.1731, 0.6381, 0.8518], ["Ca", 0.9159, 0.8778, 0.7884], ["N", 0.2056, 0.1141, 0.8215], ["O", 0.6732, 0.6185, 0.8702], ["Ca", 0.5503, 0.9703, 0.8335], ["Ca", 0.3604, 0.3304, 0.686], ["Al", 0.1786, 0.837, 0.5388], ["O", 0.7386, 0.0387, 0.9544], ["O", 0.5655, 0.3683, 0.9032], ["N", 0.5998, 0.143, 0.5796], ["O", 0.0021, 0.2303, 0.8665], ["O", 0.2752, 0.5472, 0.9493], ["Al", 0.1514, 0.9134, 0.4574], ["Ca", 0.4631, 0.3522, 0.7864], ["O", 0.5517, 0.7123, 0.9609], ["O", 0.4478, 0.0122, 0.5225], ["Al", 0.0595, 0.5851, 0.5714], ["O", 0.0982, 0.7616, 0.7846], ["N", 0.6769, 0.8096, 0.8085], ["Al", 0.0845, 0.5647, 0.6643], ["O", 0.0447, 0.4423, 0.9137], ["Ca", 0.0556, 0.9327, 0.6979], ["Ca", 0.8301, 0.6777, 0.6739], ["Al", 0.9019, 0.4694, 0.9344], ["N", 0.9332, 0.5229, 0.4473], ["Al", 0.7863, 0.4269, 0.5657], ["Al", 0.4346, 0.3638, 0.4736], ["Ca", 0.0556, 0.2951, 0.6864], ["Ca", 0.7118, 0.2321, 0.9372], ["O", 0.0745, 0.7759, 0.957], ["N", 0.5141, 0.2288, 0.4953], ["Al", 0.5854, 0.5174, 0.7151], ["O", 0.2414, 0.8972, 0.5822], ["O", 0.3262, 0.5293, 0.7814], ["Ca", 0.986, 0.8672, 0.6041], ["Ca", 0.0361, 0.9777, 0.9417], ["Al", 0.0739, 0.2892, 0.9065], ["Ca", 0.7892, 0.7022, 0.553], ["Ca", 0.4404, 0.8403, 0.5726], ["Ca", 0.5357, 0.5626, 0.6297], ["O", 0.9011, 0.0137, 0.7355], ["Al", 0.6906, 0.7754, 0.7553], ["O", 0.4224, 0.4803, 0.5124], ["O", 0.127, 0.6295, 0.4152], ["N", 0.1628, 0.4945, 0.7091], ["O", 0.3217, 0.2489, 0.7527], ["O", 0.6592, 0.3628, 0.8355], ["Ca", 0.9243, 0.0034, 0.5045], ["O", 0.6506, 0.8819, 0.5685], ["N", 0.6413, 0.6529, 0.4164], ["Ca", 0.8812, 0.3558, 0.831], ["N", 0.147, 0.9672, 0.5049], ["O", 0.8692, 0.8569, 0.9774], ["O", 0.4363, 0.2314, 0.8413], ["O", 0.1789, 0.5124, 0.5414], ["N", 0.7683, 0.3369, 0.6102], ["Ca", 0.7384, 0.5006, 0.4641], ["Ca", 0.1598, 0.3843, 0.7726], ["O", 0.6142, 0.6608, 0.5055], ["O", 0.3106, 0.7292, 0.7351], ["Al", 0.3049, 0.5716, 0.7263], ["O", 0.0788, 0.9768, 0.8804], ["Ca", 0.2794, 0.3798, 0.596], ["Ca", 0.2632, 0.917, 0.8573], ["N", 0.0608, 0.2152, 0.9553], ["Ca", 0.4718, 0.7841, 0.6976], ["O", 0.6943, 0.5141, 0.6762], ["N", 0.2961, 0.3015, 0.4493], ["Ca", 0.2708, 0.1378, 0.5011], ["O", 0.2551, 0.8194, 0.4338], ["O", 0.4163, 0.5672, 0.8583], ["O", 0.2152, 0.266, 0.6451], ["O", 0.6153, 0.8879, 0.7285], ["Ca", 0.7277, 0.034, 0.7041], ["O", 0.0767, 0.2094, 0.7499], ["Ca", 0.013, 0.629, 0.7398], ["Al", 0.0553, 0.0907, 0.8455], ["O", 0.548, 0.781, 0.6354], ["Al", 0.2442, 0.8405, 0.7662], ["O", 0.321, 0.2031, 0.5607], ["O", 0.0171, 0.9711, 0.4378], ["O", 0.9465, 0.0639, 0.8101], ["O", 0.5308, 0.1752, 0.9643], ["Ca", 0.1223, 0.63, 0.9164], ["Al", 0.2774, 0.2323, 0.8487], ["Al", 0.5736, 0.2548, 0.8643], ["O", 0.6276, 0.1188, 0.8813], ["O", 0.742, 0.2858, 0.446], ["O", 0.0342, 0.7163, 0.6767], ["O", 0.4279, 0.6164, 0.571], ["Al", 0.5465, 0.5622, 0.5384], ["O", 0.6204, 0.1246, 0.409], ["O", 0.9047, 0.6228, 0.9476], ["Ca", 0.5408, 0.9949, 0.9339], ["Al", 0.2837, 0.5366, 0.8328], ["Al", 0.8017, 0.3985, 0.6588], ["O", 0.6181, 0.3812, 0.7422], ["O", 0.8643, 0.0195, 0.5663], ["O", 0.6618, 0.5335, 0.5714]]}, "definitions": "The barrier for holes is the channel's valence edge less the insulator's, and that for electrons is the insulator's conduction edge less the channel's. By our own rule, the glass's valence edge passes over one filled level for every 20 anions, which in oxides usually puts it 0.2 to 0.7 eV under the highest, and with nitrogen can put it further. Its conduction edge passes over up to as many empty levels that are spread over fewer than ten atoms.", "run_times": ["r²SCAN and HSE06 on the channel's crystal in our DFT code (8 atoms): 120 s on 16 vCPUs (Intel Xeon).", "melt, quench and vibrations of the glass with PET-MAD, 6 runs (124 atoms): 1,852 to 2,808 s each on 4 vCPUs (AMD EPYC).", "r²SCAN relaxation of the glass in our DFT code, 6 runs (124 atoms): 106 to 461 s each on 16 vCPUs (AMD EPYC, Intel Xeon).", "levels of the glass in our DFT code, once with HSE06 and twice with dielectric-dependent PBE0, 6 runs (124 atoms): 264 to 520 s each on 16 vCPUs (AMD EPYC).", "melt and quench of the insulator on the channel with PET-MAD, 10 runs (239 atoms): 692 to 1,251 s each on 16 vCPUs (AMD EPYC, Intel Xeon).", "r²SCAN relaxation of the stack in our DFT code, 10 runs (239 atoms): 143 to 732 s each on 16 vCPUs (AMD EPYC, Intel Xeon)."]}